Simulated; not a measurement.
{"formula": "Cr2FeRh9", "space_group": "P4/mmm", "property": "relaxed structure and formation energy", "method": {"name": "r²SCAN", "program": "dft", "known_error": "On magnetic metals in our tests, it missed measured formation enthalpies by 0.08 eV per atom and volumes by 2% on average. Its competing phases and elements may have used any of our builds. Put on one zero, their energies agreed within 0.13 meV per atom in nine of ten, but about one magnetic run in fifty ended in another state."}, "notes": ["A learned potential took the relaxation's first steps, and DFT finished it. No distortion of lower symmetry was looked for, except any that an order of spins or orbitals brings, so the crystal may be unstable against one.", "The hull is built from a list of measured and predicted phases of these elements, in the same method. Most of those were relaxed by a learned potential and then loosely by DFT, which in a few left the potential's cell as it was.", "In our tests the cohesive energies of 22 transition metals missed by 0.4 eV per atom on average, and a compound carries its elements' errors in proportion.", "The states at the Fermi level are averaged over about 0.1 eV.", "A label such as Rh1 counts that element's sites, in the structure's order.", "The formation energy is relative to antiferromagnetic bcc Cr, ferromagnetic bcc Fe and fcc Rh.", "Our list of phases has no other structure of this formula, so none was compared.", "r²SCAN puts the magnetic metals Cr, Fe and Co too low in energy beside many of their compounds, so one that has been made can seem unstable, most of all where that element is among its competing phases. In our tests, the formation energies of CoSb, Co₂P, Zr₂Co, HfCo₂, FeGe, FeSi and Cr₃Si lay about 0.1 to 0.2 eV per atom above measured ones, but those of Pt's alloys with Cr or Fe (CrPt₃, FePt, FePt₃ and Fe₃Pt) lay about as far below.", "r²SCAN can give a metal moments that are too large, or that the real one lacks, and can choose the wrong order."], "values": {"formation_energy_eV_per_atom": -0.135, "energy_above_hull_meV_per_atom": 8, "cohesive_energy_eV_per_atom": 5.19, "band_gap_eV": 0.0, "states_at_fermi_level_per_eV_per_atom": 0.85, "unenhanced_sommerfeld_coefficient_mJ_per_K2_per_mol_of_atoms": 2.01, "density_g_per_cm3": 11.1, "volume_Å3_per_atom": 13.54, "magnetic_order": "ferrimagnetic", "kind_of_order_is_decided_in_this_method": true, "net_moment_μB_per_formula_unit": 0.17, "dimensions_of_bonding": 3, "is_polar": false, "nearest_neighbours_Å": {"Cr–Rh": 2.67, "Fe–Rh": 2.67, "Rh–Rh": 2.67}, "neighbours": {"Cr": "12 Rh (8 at 2.67 and 4 at 2.68 Å) [cuboctahedron]", "Fe": "12 Rh at 2.67 Å [cuboctahedron]", "Rh1": "8 Rh at 2.67 Å and 4 Fe at 2.67 Å [cuboctahedron]", "Rh2": "4 Cr at 2.67 Å and 8 Rh (4 at 2.67 and 4 at 2.68 Å) [cuboctahedron]", "Rh3": "4 Cr at 2.67 Å and 8 Rh at 2.68 Å [cuboctahedron]", "Rh4": "2 Fe at 2.67 Å, 8 Rh (6 at 2.67 and 2 at 2.68 Å) and 2 Cr at 2.68 Å [cuboctahedron]"}, "shortest_distances_of_other_pairs_Å": {"Cr–Cr": 3.77, "Fe–Fe": 3.78, "Cr–Fe": 3.79}, "lowest_mixture_of_other_formulas": [{"formula": "CrRh3", "space_group": "Pm-3m", "share_of_atoms": 0.667, "formation_energy_eV_per_atom": -0.155, "structure_is_from": "the Materials Project"}, {"formula": "FeRh7", "space_group": "Fm-3m", "share_of_atoms": 0.222, "formation_energy_eV_per_atom": -0.065, "structure_is_from": "Alexandria"}, {"formula": "FeRh", "space_group": "Pm-3m", "share_of_atoms": 0.111, "formation_energy_eV_per_atom": -0.235, "structure_is_from": "the Materials Project"}], "energy_above_that_mixture_meV_per_atom": 8}, "structure": {"cell": {"a": 3.782, "c": 11.356}, "sites": [["Cr", "2g", 0, 0, 0.3339], ["Fe", "1a", 0, 0, 0], ["Rh", "1c", 0.5, 0.5, 0], ["Rh", "2e", 0, 0.5, 0.5], ["Rh", "2h", 0.5, 0.5, 0.3331], ["Rh", "4i", 0, 0.5, 0.1663]], "relaxed_in": "r²SCAN", "before_relaxation": {"source": "a calculated one from the Alexandria database", "space_group": "P4/mmm", "cell": {"a": 3.795, "c": 11.415}, "sites": [["Cr", "2g", 0, 0, 0.3311], ["Fe", "1a", 0, 0, 0], ["Rh", "1c", 0.5, 0.5, 0], ["Rh", "2e", 0, 0.5, 0.5], ["Rh", "2h", 0.5, 0.5, 0.3347], ["Rh", "4i", 0, 0.5, 0.1686]]}}, "run_times": {"relaxation_and_ground_state": ["The learned potential PET-OMat, first guess at the structure, which DFT may not use (12 atoms): 8 s on 4 vCPUs (Intel Xeon).", "r²SCAN single point, 2 runs (12 atoms, spin-polarised): 20 s (64 k-points) and 85 s (288 k-points, light settings) on 4 vCPUs.", "r²SCAN relaxation, 2 runs (12 atoms, 256 k-points, spin-polarised, 5 steps): 16 to 18 s each on 16 vCPUs (AMD EPYC).", "r²SCAN single point, 4 runs (12 atoms, 288 k-points, light settings): from 12 s to 31 s (both of those: spin-polarised) on 4 vCPUs, summing to 69 s.", "r²SCAN single point, 12 runs (spin-polarised): from 12 s (12 atoms, 486 k-points) to 25 s (24 atoms, 144 k-points, light settings) on 16 vCPUs (AMD EPYC), summing to 3.4 min.", "r²SCAN single point with band energies (12 atoms, 486 k-points, bands at 126 k-points, spin-polarised): 28 s on 16 vCPUs (AMD EPYC).", "Together these used 82 vCPU-minutes."]}}